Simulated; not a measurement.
{"formula": "Ti2Ir9Zn", "space_group": "P4/mmm", "property": "pair of antisites", "of": {"defect": "Ir and Zn on each other's sites", "charge": 0}, "method": {"name": "r²SCAN supercell, relaxed in a fixed cell", "program": "dft", "known_error": "It wasn't checked against measurement; in our tests larger cells changed it by up to 0.52 eV, and may change it by more where the two atoms aren't neighbours or leave their sites."}, "notes": ["Two nearby atoms of unlike elements, from among Ir, Ti and Zn, were exchanged in a supercell of 96 atoms that repeats every 10.9 Å, and all atoms were relaxed in the fixed cell.", "An element's sites are numbered in the order in which the structure lists them.", "The values leave out spin–orbit coupling."], "values": {"energy_to_exchange_two_nearby_atoms_eV": -0.74}, "structure": {"cell": {"a": 3.851, "c": 11.512}, "sites": [["Ti", "2g", 0, 0, 0.3297], ["Ir", "1c", 0.5, 0.5, 0], ["Ir", "2e", 0, 0.5, 0.5], ["Ir", "2h", 0.5, 0.5, 0.3344], ["Ir", "4i", 0, 0.5, 0.1676], ["Zn", "1a", 0, 0, 0]], "relaxed_in": "r²SCAN", "starting_structure": "a calculated one from the Alexandria database"}, "ground_state": {"method": "r²SCAN", "program": "dft", "energy_above_hull_meV_per_atom": 55, "magnetic_order": "none"}, "notes_on_the_results": {"notes": ["The cheapest pair is Ir1–Zn (2.72 Å), whose exchange takes −0.74 eV. Since that is below zero, the crystal is lower with some atoms exchanged than in this order.", "The mean distance to the atoms that were nearest to each site goes from 2.72 to 2.73 Å with Zn on Ir1's site (9 Ir and 3 Zn) and from 2.72 to 2.70 Å with Ir on Zn's site (1 Zn and 11 Ir).", "A learned potential (PET-OMat) gave DFT its first guesses, and found no other low minimum by pushing the atoms around this pair, leaving aside any in which it goes back. Also relaxed: Ir4–Zn (2.73 Å), 0.14 eV higher; Ir3–Zn (4.72 Å), 0.44 eV higher; Ir2–Zn (6.07 Å), 0.54 eV higher; Ti–Zn (3.80 Å), 0.76 eV higher. Part of that comparison is only on the relaxation's coarser k-points. Further pairs were relaxed only with that potential, which puts Ir1–Ti (4.67 Å), Ir4–Ti (2.68 Å), Ir3–Ti (2.72 Å) and Ir2–Ti (2.75 Å) higher, though it can misrank them."]}, "run_times": {"this_property": ["The learned potential PET-OMat, relaxations of a supercell with an antisite pair (96 atoms, 9 defect positions): 30 s on 16 vCPUs (AMD EPYC).", "r²SCAN relaxation in a fixed cell, 6 runs (96 atoms, 3×3×3 k-mesh): from 2.1 min (4 steps) to 7.9 min (5 steps) on 16 vCPUs (Intel Xeon), summing to 25 min.", "r²SCAN single point, 12 runs (96 atoms): from 4.0 min to 12 min (both of those: 3×3×3 k-mesh, spin-polarised) on 16 vCPUs (Intel Xeon), summing to 81 min.", "r²SCAN single point, 2 runs (12 atoms): 18 s (216 k-points) and 46 s (864 k-points) on 4 vCPUs (Intel Xeon).", "Together these used 28 vCPU-hours.", "Its runs, timed or not, include those on the perfect crystal."]}}